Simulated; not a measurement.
{"formula": "FePd2Te2", "space_group": "Ibam", "property": "electric field gradients and quadrupole couplings", "method": {"name": "r²SCAN", "program": "our DFT code", "known_error": "In our tests on 74 crystals, none a known magnet or with a U, 83 quadrupole couplings lay typically 10% from the measured ones, but small ones can be far off, and in four salts with nearly degenerate d orbitals Fe's Mössbauer splittings were mostly 1.6 to 3 times too large."}, "notes": ["The gradients are for atoms at rest. Vzz is the tensor's principal value of largest size. A coupling is the size of eQVzz/h, for the isotope's tabulated quadrupole moment Q (Stone, IAEA, INDC(NDS)-0833, 2021).", "Spin–orbit coupling is left out, which can move the gradients at and beside Te. In our tests it moved some heavy elements' by next to nothing, and Bi's in Bi₂Se₃ by over half.", "The gradient at Pd is what is left of large parts that cancel. In our repeats of gradients over 0.3 × 10²¹ V/m² that passed our other checks, our DFT code's and VASP's sizes differed by over a quarter at 3 of 36 sites of Pd and 12 of 55 of Pt.", "The gradients are those of the magnetic state, whose order, uneven filling of the orbitals or slight distortion can give a site a gradient or an asymmetry that the structure's symmetry forbids. Where it makes a site's atoms differ, the largest is given. An NQR line leaves out the hyperfine field of that order, which would split it.", "The remaining notes are on the crystal's structure and ground state.", "r²SCAN can give a metal moments that are too large, or that the real one lacks, and can choose the wrong order.", "r²SCAN puts the magnetic metals Cr, Fe and Co too low in energy beside many of their compounds, so this crystal's energy above the hull may be too high."], "caution": "Some of these results are doubtful; see the notes after them.", "values": {"sites": {"Fe": {"Vzz_1e21_V_per_m2": -9.33, "asymmetry": 0.1}, "Pd": {"Vzz_1e21_V_per_m2": -4.35, "asymmetry": 0.43, "Vzz_axis": "towards a neighbouring Pd", "isotope": "105Pd", "quadrupole_coupling_size_MHz": 69.3, "highest_NQR_line_MHz": 20.1}, "Te": {"Vzz_1e21_V_per_m2": -15.6, "asymmetry": 0.09}}}, "structure": {"cell": {"a": 6.198, "b": 14.793, "c": 4.801}, "sites": [["Fe", "4a", 0, 0, 0.25], ["Pd", "8j", 0.1367, 0.4249, 0], ["Te", "8j", 0.2288, 0.1344, 0]], "relaxed_in": "r²SCAN", "starting_structure": "a calculated one from the Open Quantum Materials Database"}, "ground_state": {"method": "r²SCAN", "program": "our DFT code", "energy_above_hull_meV_per_atom": 75, "magnetic_order": "ferromagnetic"}, "notes_on_the_results": {"notes": ["By Löwdin's projections, Pd's d orbitals hold 9.37 electrons, and dxy + dx²−y² − (dxz + dyz)/2 − dz² is −0.21, with z along the axis of Vzz. These counts move charge from anions to cations, so they compare only between sites with like neighbours, and to about 0.03 electron. A positive imbalance makes Vzz more positive, but uneven p orbitals, which aren't counted, often outweigh it.", "At Fe and Te, a coarser mesh of k-points may change the gradient by up to a quarter, or by 0.04 × 10²¹ V/m² where it is small.", "The remaining notes are on the crystal's structure and ground state.", "The crystal's relaxation moved far from the starting structure."]}, "run_times": {"this_property": ["Our DFT code, r²SCAN single point with electric field gradients, 2 runs (10 atoms, spin-polarised): 70 s (1,024 k-points) and 1.9 min (1,920 k-points) on 16 vCPUs (AMD EPYC).", "Our DFT code, r²SCAN single point (10 atoms, 384 k-points, spin-polarised): 47 s on 16 vCPUs (AMD EPYC).", "Together these used 62 vCPU-minutes."]}}